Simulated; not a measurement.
{"material": "amorphous SiO₂/largely crystalline HfO₂ with an oxide layer of 50% Gd and 50% Y", "family": "dipole layers between amorphous silica and largely crystalline hafnia", "design": {"dopant": "Y", "codopant": "Gd", "share": 50}, "added_cations_1e14_per_cm2": {"Gd": 3.63, "Y": 3.63}, "method": "Learned potentials made this structure. NEP89 quenched the two films, and PET-MAD relaxed them, and then, with every mass set to 25 u, melted the middle of the stack at 5000 K, held it at 3200 K for 4.5 ps, cooled it to 1400 K in 9 ps and then to 100 K, and relaxed it. r²SCAN in VASP at 420 eV (PAW, Γ point, dipole correction) then relaxed it for up to 12 steps, towards 0.12 eV/Å. Atoms tagged 0 stayed where the potentials put them, and those tagged 2 moved as one body. A threshold shift is the vacuum step of a blank, which is the same stack with a layer of HfO₂, less this stack's. The learned potential is poor for open 4f shells, so it melted Y in place of Gd, and only the DFT relaxation tells the two apart. There Gd is trivalent, with its 4f electrons held in the core, so their levels are left out of the gap. Our DFT code has no PAW file of Eu, Gd or Yb with 4f in the core, so VASP calculated these cells. The undoped ones are our DFT code's.", "check_against_measurements": "This method missed its check: for six elements, differences between mean shifts were 0.32 V off, where 0.25 was allowed and predicting no change gives 0.44. That supports a large change's direction, and not its size. The other quantities are unchecked. Measured with Gd alone, in other stacks: about −0.35 V from a cap of unknown dose, though +0.11 V without the gate's silicon overlayer (Caraveo-Frescas et al., Applied Physics Letters, 2012). Measured with Y alone, in other stacks: −0.14 V for 0.1 nm of its oxide, and −0.22 V for 0.7 nm (Zheng et al., IEEE Transactions on Electron Devices, 2022).", "limits": "There is no silicon channel, gate metal or fixed charge, and the layer was put at the interface by hand. The potentials have no explicit long-range electrostatics. PET-MAD's energies favour large dipoles more than r²SCAN's do, so it probably exaggerates differences between layers. The slab's free faces can set its gap. The melt's height is fixed by an assumed volume for each oxide, which the added thickness mostly repeats.", "note": "This is one small glass. Its step scatters from glass to glass by 0.6 to 1.2 V, depending on the layer, so only the mean of many is a prediction. A state's shares are of its weight inside VASP's PAW spheres, and another division would give other shares.", "zero_of_the_shifts": "The blank only adds HfO₂ to HfO₂, which should shift nothing, yet its vacuum step lies 0.26 ± 0.05 V from that of the stack with no layer, for an unknown cause. So the zero of these shifts is unsure by about that much, and those from the blank were mostly more negative than the measured ones.", "threshold_shift_of_all_cells_V": {"mean": -0.5, "standard_error": 0.072, "cells": 128, "mean_from_the_stack_with_no_layer": -0.236}, "r2SCAN": {"vacuum_step_hafnia_less_silica_eV": -1.073, "slab_gap_eV": 4.253, "highest_filled_state_shares": {"O": 0.87, "Si": 0.0, "Hf": 0.01, "Y": 0.03, "Gd": 0.09}, "lowest_empty_state_shares": {"O": 0.13, "Si": 0.0, "Hf": 0.87, "Y": 0.0, "Gd": 0.0}, "threshold_shift_V": -0.35, "largest_force_left_eV_per_angstrom": 0.085, "dopants": {"Gd": {"effective_coordination_number": 5.14, "oxygen_bond_angstrom": 2.263, "share_of_its_oxygens_on_Si": 0.5, "share_of_its_oxygens_on_Hf": 0.39}, "Y": {"effective_coordination_number": 4.78, "oxygen_bond_angstrom": 2.229, "share_of_its_oxygens_on_Si": 0.29, "share_of_its_oxygens_on_Hf": 0.53}}, "Si_O_Si_bridges": 41, "oxygens_on_one_Si": 14, "O_O_bonds": 0}, "structure_from_the_learned_potentials": {"cell_angstrom": [10.5, 10.5, 29.0], "elements": "O O Si O O O O O O Si Si O Si Si Si O O O Si O O O Si O O O Si Si O O Si O O O Si O Si O O Si O O O O O Si O Si O Si Si O O Si Si Si O O O O O Si O O O O Si Si O O O O Hf Hf O Hf O O Hf O Hf O O Hf Hf O Hf O Hf O O O O O O Hf O O O O O Hf O Hf O O Hf Hf O O Hf O O O O O O O O O Hf O O O O Hf O O Hf Hf Hf O O Hf O Hf Hf O O O O O Hf O O O Y O O Gd O O O Gd O O O Y Y Y O Gd O Gd", "tags": "10000100011111010100010000011110100100011101110110011100100100010010101011121212111122212122221111112211112121212221212212112212111122222222112211111111111111111111", "positions_angstrom": [[5.355, 4.082, 10.012], [2.27, 1.735, 8.235], [4.449, 5.534, 6.038], [8.019, 7.15, 5.045], [8.524, 3.012, 6.27], [0.638, 4.718, 10.338], [5.318, 6.712, 5.297], [0.569, 9.319, 8.485], [6.514, 10.289, 7.535], [2.725, 0.738, 9.449], [2.382, 8.096, 11.801], [5.746, 8.913, 9.579], [0.085, 0.983, 11.317], [0.286, 8.65, 13.812], [6.81, 8.898, 8.353], [1.761, 2.795, 14.508], [5.598, 1.404, 5.672], [8.327, 8.994, 8.995], [6.651, 0.181, 5.937], [6.735, 7.722, 7.243], [9.37, 0.597, 7.689], [9.381, 10.428, 11.293], [8.494, 4.187, 7.382], [1.124, 5.967, 8.161], [9.398, 8.479, 6.736], [2.342, 7.92, 7.014], [1.857, 1.486, 6.648], [9.804, 3.859, 9.992], [4.168, 0.816, 10.214], [5.2, 5.842, 11.817], [0.283, 2.267, 14.112], [7.057, 4.287, 8.083], [3.695, 3.724, 12.203], [2.818, 5.676, 5.944], [5.484, 4.293, 8.427], [2.343, 5.224, 14.26], [4.62, 2.615, 6.17], [8.17, 0.663, 5.5], [8.886, 5.684, 6.966], [4.817, 9.835, 10.604], [1.157, 8.94, 12.456], [6.487, 7.53, 13.358], [1.88, 10.378, 6.416], [3.564, 8.964, 11.149], [0.454, 1.247, 12.876], [1.665, 5.806, 9.748], [4.791, 5.529, 7.633], [4.293, 4.7, 11.083], [5.845, 10.164, 11.796], [1.972, 9.331, 7.649], [1.638, 6.504, 6.694], [1.482, 0.698, 10.494], [9.311, 8.043, 13.446], [6.14, 5.956, 13.151], [9.27, 1.555, 6.366], [6.573, 7.714, 5.623], [1.664, 7.18, 10.644], [0.367, 1.914, 6.089], [4.869, 4.063, 5.438], [9.753, 3.442, 13.609], [4.868, 2.918, 7.772], [9.285, 6.987, 6.084], [3.149, 9.836, 8.641], [8.524, 4.534, 10.618], [9.59, 3.572, 8.41], [6.321, 9.27, 5.151], [2.495, 6.777, 14.488], [9.541, 9.507, 7.992], [3.094, 7.42, 13.11], [3.066, 2.214, 5.85], [3.162, 5.262, 10.028], [0.346, 6.641, 5.692], [7.106, 1.907, 18.493], [8.303, 4.477, 19.81], [6.474, 8.835, 19.886], [3.146, 0.779, 22.418], [4.288, 1.859, 15.114], [8.396, 9.87, 21.939], [4.836, 10.047, 19.688], [6.644, 7.465, 23.952], [8.461, 9.868, 19.786], [6.571, 3.341, 19.908], [10.445, 5.058, 16.12], [4.156, 2.239, 17.148], [10.145, 6.026, 22.429], [3.142, 4.652, 23.902], [8.399, 3.362, 23.525], [5.042, 5.755, 18.233], [4.897, 8.613, 23.523], [7.398, 10.142, 14.095], [1.397, 7.142, 22.136], [4.894, 1.897, 22.132], [4.896, 7.144, 22.134], [3.143, 9.903, 23.886], [1.59, 6.09, 18.184], [6.812, 7.248, 18.795], [10.09, 0.577, 20.282], [6.18, 7.564, 16.935], [3.444, 4.01, 16.368], [10.106, 5.557, 20.188], [10.144, 7.464, 23.952], [3.146, 6.026, 22.429], [3.216, 5.733, 20.292], [3.651, 3.687, 14.236], [2.3, 1.55, 17.455], [8.118, 6.186, 15.57], [6.645, 6.029, 22.426], [1.393, 1.061, 19.248], [10.149, 2.212, 23.945], [8.717, 8.025, 19.033], [8.396, 8.616, 23.524], [5.246, 0.732, 18.123], [8.401, 4.621, 21.946], [1.4, 1.896, 22.127], [1.391, 9.868, 21.938], [1.01, 3.105, 19.063], [6.648, 9.908, 23.895], [6.821, 0.707, 20.229], [4.901, 9.869, 21.94], [10.15, 4.654, 23.903], [1.433, 4.849, 19.82], [3.146, 2.209, 23.952], [6.646, 5.876, 20.339], [8.782, 2.971, 18.683], [4.891, 4.618, 21.946], [4.895, 3.362, 23.527], [0.629, 10.145, 18.048], [6.646, 4.655, 23.897], [4.914, 4.504, 19.873], [9.978, 10.409, 16.533], [3.425, 6.909, 17.81], [3.829, 3.207, 19.005], [8.394, 7.145, 22.135], [10.148, 0.777, 22.419], [6.646, 2.215, 23.948], [1.396, 8.612, 23.523], [6.646, 0.779, 22.42], [3.148, 7.462, 23.955], [10.145, 9.906, 23.894], [8.397, 1.896, 22.132], [7.976, 5.596, 18.152], [6.183, 3.045, 17.089], [1.398, 3.361, 23.525], [1.396, 4.617, 21.944], [9.927, 2.4, 10.766], [10.233, 1.797, 15.609], [9.805, 6.684, 17.391], [3.891, 8.516, 18.792], [3.103, 0.571, 20.228], [7.421, 8.255, 15.273], [0.42, 9.848, 14.838], [3.219, 7.235, 15.869], [8.308, 0.297, 17.924], [9.621, 5.612, 14.171], [6.224, 2.564, 13.083], [5.284, 5.206, 14.389], [0.908, 7.277, 14.522], [6.365, 5.152, 16.379], [7.834, 9.186, 12.166], [5.605, 0.784, 13.714], [7.588, 5.2, 13.086], [1.24, 3.466, 16.636], [9.256, 8.559, 16.406], [7.989, 3.246, 12.227]]}, "structure_after_r2SCAN": {"cell_angstrom": [10.5, 10.5, 29.0], "elements": "O O Si O O O O O O Si Si O Si Si Si O O O Si O O O Si O O O Si Si O O Si O O O Si O Si O O Si O O O O O Si O Si O Si Si O O Si Si Si O O O O O Si O O O O Si Si O O O O Hf Hf O Hf O O Hf O Hf O O Hf Hf O Hf O Hf O O O O O O Hf O O O O O Hf O Hf O O Hf Hf O O Hf O O O O O O O O O Hf O O O O Hf O O Hf Hf Hf O O Hf O Hf Hf O O O O O Hf O O O Y O O Gd O O O Gd O O O Y Y Y O Gd O Gd", "tags": "10000100011111010100010000011110100100011101110110011100100100010010101011121212111122212122221111112211112121212221212212112212111122222222112211111111111111111111", "positions_angstrom": [[5.352, 4.114, 10.014], [2.27, 1.735, 8.235], [4.449, 5.534, 6.038], [8.019, 7.15, 5.045], [8.524, 3.012, 6.27], [0.779, 4.643, 10.288], [5.318, 6.712, 5.297], [0.569, 9.319, 8.485], [6.514, 10.289, 7.535], [2.735, 0.746, 9.448], [2.384, 8.111, 11.792], [5.74, 8.91, 9.566], [0.097, 1.038, 11.292], [0.342, 8.806, 13.82], [6.81, 8.898, 8.353], [1.825, 2.886, 14.423], [5.598, 1.404, 5.672], [8.325, 8.996, 8.992], [6.651, 0.181, 5.937], [6.735, 7.722, 7.243], [9.37, 0.597, 7.689], [9.427, 10.456, 11.211], [8.494, 4.187, 7.382], [1.124, 5.967, 8.161], [9.398, 8.479, 6.736], [2.342, 7.92, 7.014], [1.857, 1.486, 6.648], [9.877, 3.896, 9.97], [4.177, 0.816, 10.207], [5.273, 5.982, 11.733], [0.323, 2.382, 14.075], [7.057, 4.287, 8.083], [3.656, 3.949, 12.189], [2.818, 5.676, 5.944], [5.484, 4.293, 8.427], [2.292, 5.297, 14.399], [4.62, 2.615, 6.17], [8.17, 0.663, 5.5], [8.886, 5.684, 6.966], [4.824, 9.832, 10.595], [1.228, 9.034, 12.462], [6.527, 7.669, 13.306], [1.88, 10.378, 6.416], [3.582, 8.938, 11.122], [0.414, 1.332, 12.855], [1.697, 5.842, 9.735], [4.791, 5.529, 7.633], [4.328, 4.845, 11.051], [5.854, 10.196, 11.769], [1.972, 9.331, 7.649], [1.638, 6.504, 6.694], [1.507, 0.746, 10.503], [9.358, 8.231, 13.44], [6.17, 6.099, 13.096], [9.27, 1.555, 6.366], [6.573, 7.714, 5.623], [1.596, 7.189, 10.676], [0.367, 1.914, 6.089], [4.869, 4.063, 5.438], [9.785, 3.556, 13.578], [4.868, 2.918, 7.772], [9.285, 6.987, 6.084], [3.149, 9.836, 8.641], [8.649, 4.67, 10.596], [9.59, 3.572, 8.41], [6.321, 9.27, 5.151], [2.502, 6.863, 14.522], [9.541, 9.507, 7.992], [3.082, 7.386, 13.083], [3.066, 2.214, 5.85], [3.241, 5.433, 9.969], [0.346, 6.641, 5.692], [7.197, 2.096, 18.418], [8.375, 4.666, 19.717], [6.554, 9.039, 19.788], [3.229, 0.959, 22.314], [4.352, 2.016, 15.062], [8.478, 10.051, 21.836], [4.918, 10.226, 19.61], [6.727, 7.646, 23.849], [8.53, 10.058, 19.706], [6.649, 3.536, 19.805], [10.394, 5.208, 16.1], [4.245, 2.391, 17.094], [10.228, 6.207, 22.326], [3.224, 4.833, 23.799], [8.482, 3.542, 23.422], [5.118, 5.946, 18.171], [4.98, 8.794, 23.42], [7.438, 10.36, 13.987], [1.48, 7.323, 22.033], [4.977, 2.078, 22.029], [4.979, 7.325, 22.031], [3.226, 10.083, 23.782], [1.661, 6.204, 18.076], [6.886, 7.432, 18.736], [10.169, 0.758, 20.197], [6.239, 7.762, 16.903], [3.59, 4.161, 16.304], [10.187, 5.725, 20.083], [10.227, 7.645, 23.848], [3.229, 6.206, 22.326], [3.293, 5.93, 20.182], [3.699, 3.814, 14.204], [2.392, 1.731, 17.408], [8.117, 6.366, 15.486], [6.728, 6.209, 22.323], [1.487, 1.237, 19.182], [10.232, 2.392, 23.842], [8.779, 8.221, 18.961], [8.479, 8.797, 23.42], [5.34, 0.905, 18.053], [8.484, 4.801, 21.843], [1.483, 2.077, 22.024], [1.474, 10.048, 21.835], [1.096, 3.266, 19.028], [6.731, 10.089, 23.792], [6.912, 0.904, 20.146], [4.984, 10.05, 21.836], [10.233, 4.835, 23.8], [1.512, 5.013, 19.742], [3.228, 2.389, 23.849], [6.717, 6.058, 20.26], [8.86, 3.163, 18.608], [4.974, 4.799, 21.843], [4.978, 3.542, 23.424], [0.739, 10.312, 17.992], [6.729, 4.836, 23.794], [4.998, 4.684, 19.788], [10.071, 10.585, 16.508], [3.492, 7.071, 17.808], [3.896, 3.412, 18.918], [8.477, 7.326, 22.031], [10.23, 0.958, 22.316], [6.728, 2.395, 23.845], [1.479, 8.792, 23.42], [6.728, 0.96, 22.317], [3.231, 7.643, 23.852], [10.228, 10.087, 23.791], [8.48, 2.077, 22.029], [8.038, 5.796, 18.082], [6.263, 3.216, 17.023], [1.481, 3.541, 23.422], [1.479, 4.797, 21.84], [9.928, 2.44, 10.735], [10.296, 1.95, 15.589], [9.886, 6.879, 17.354], [3.958, 8.7, 18.743], [3.201, 0.76, 20.148], [7.474, 8.472, 15.236], [0.515, 10.02, 14.82], [3.27, 7.367, 15.864], [8.4, 0.484, 17.848], [9.658, 5.759, 14.12], [6.135, 2.712, 12.96], [5.291, 5.363, 14.318], [0.943, 7.435, 14.56], [6.399, 5.327, 16.316], [7.872, 9.28, 12.108], [5.599, 0.913, 13.631], [7.597, 5.306, 13.036], [1.336, 3.704, 16.566], [9.346, 8.742, 16.356], [7.996, 3.344, 12.184]]}, "run_times": ["melt and quench of 2 cells with the learned potential PET-MAD, 64 runs (164 atoms): 1,919 to 4,267 s each on 4 vCPUs (AMD EPYC, Intel Xeon).", "r²SCAN relaxation in VASP, 128 runs (164 atoms): 941 to 3,904 s each on 16 vCPUs (AMD EPYC, Intel Xeon).", "HSE06 single point in VASP, 4 runs (164 atoms): 1,253 to 2,311 s each on 16 vCPUs (AMD EPYC, Intel Xeon)."]}